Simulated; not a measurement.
{"property": "adsorption energy beyond DFT", "adsorbate": "AlMe2Cl", "adsorbate_name": "chlorodimethylaluminium", "adsorbate_formula": "C2H6AlCl", "surface": "bare monoclinic HfO₂(-111)", "series": ["Adsorption of the methylaluminium chlorides on bare monoclinic HfO₂(-111), changing the number of Cl", "Adsorption of compounds of Al on bare monoclinic HfO₂(-111), changing the ligands", "Adsorption of AlMe2Cl on bare oxides, changing the oxide", "Adsorption of AlMe2Cl on bare HfO₂, changing its form and face", "Adsorption of AlMe2Cl on monoclinic HfO₂(-111), changing how the surface is ended"], "definition": "The energy of the slab with one adsorbate, less those of the relaxed clean slab and the free adsorbate, so that a negative one means binding. It has no zero-point, thermal or spin–orbit term.", "slab": "The slab was cut from the bulk crystal, with 3 trilayers, of which the lowest is held. Its back is bare and relaxed. Its cell has 72 O and 36 Hf, and one adsorbate on one side, which is 0.76 per nm².", "structures": "A value beyond DFT is from single points on r²SCAN+rVV10's lattice and structures, and not at its own minimum. The structure with the adsorbate is the lowest found in which it stays whole, from poses that learned potentials proposed. Its Al is bonded to 1 O of the surface; its Cl is bonded to 1 Hf of the surface; 1 of its C is bonded to 1 Hf of the surface.", "methods": {"RPA": "Exact exchange and the RPA's correlation on PBEsol's orbitals, with PAW, cutoffs of 570 eV for the orbitals and 200 eV for the response, and the DFT code's own corrections for that cutoff and for the mesh. It takes the whole slab, without spin, in a cell 24 Å high, with the Γ point, and the free adsorbate in a box. rSE adds renormalised single excitations.", "the functionals": "Plane-wave PAW DFT, with a dipole correction and Gaussian smearing of 0.01 eV, extrapolated to none. r²SCAN+rVV10 relaxed the slabs at a cutoff of 570 eV with the Γ point. rev-vdW-DF2, RPBE-D3, HSE06-D3 and ωB97M-V are self-consistent single points on those structures, at 510 eV (570 for ωB97M-V). D3 is the dftd3 library's, with zero damping for RPBE and Becke–Johnson damping for HSE06. The free adsorbate is in a box, at Γ, relaxed from a conformer that the learned potential OrbMol chose. The DFT code's cutoffs are the middle of a smooth edge, and its single points have its search for lower electronic states. The slab's runs have no spin, and that with the adsorbate was tested for a magnetic state."}, "known_errors": {"beyond DFT": "This sort of face and adsorbate is unchecked against measurements. Against 13 measured energies of small molecules on bare TiO₂, RPA+rSE erred by 0.23 eV (29%) on average, nearly all by binding too strongly, which missed our marks; RPA erred by 0.06 eV (8%) on average, which met our marks; r²SCAN+rVV10 erred by 0.14 eV (18%) in the same cases. rSE can overshoot in bonds to a metal with an empty d shell. In 76 adsorptions on covalent faces, mostly weak ones (with a median of 0.4 eV), correcting a cluster to CCSD(T) moved RPA+rSE by 0.03 eV (6%) on average, and the RPA alone lay 0.09 eV (17%) from the result. In tests of convergence alone, a finer mesh or a higher response cutoff moved the RPA by 0.01 eV (1%) on average.", "the functionals": "Against 25 measured energies of small molecules on bare MgO, TiO₂ and ZnO, r²SCAN+rVV10 passed our check. It missed them by 0.12 eV on average (20% of their mean), always binding too strongly, and changes between like cases by 0.08 eV (23%). The other methods' errors in the energies were 9% in rev-vdW-DF2, 17% in RPBE-D3, 24% in HSE06-D3 and 19% in ωB97M-V. None of those adsorbates had Al or Cl, so this case counts as unchecked. In 76 adsorptions of molecules on silicon and, less often, its oxide and nitride, mostly weak ones, the mean differences from our values corrected to CCSD(T) were 8% (0.05 eV) for r²SCAN+rVV10, 10% for rev-vdW-DF2, 12% for ωB97M-V, 15% for RPBE-D3 and 17% for HSE06-D3. In 70 random cases, two searches that were at least as thorough as this one differed by over 0.05 eV in five (by up to 1.2 eV, or about 50%), and in a sixth only one of them found a minimum with the molecule whole. So a lower structure is missed in a few per cent or more. In 25 cases, 1.3 to 2 times the area moved the energy by 0.02 eV on average (1%), and 0.19 at most. In 27 cases on nine crystalline faces, a slab half as thick again moved it by 0.01 eV on average (1%) and 0.08 at most, but on rutile TiO₂(110) the thickness moved it by up to 0.3 eV (12%)."}, "notes": ["The energies count from a single molecule, but its vapour can be largely dimers or larger clusters, from which it would bind less strongly."], "adsorption_energy_eV": {"RPA+rSE": -2.83, "RPA": -2.68, "r²SCAN+rVV10": -2.94, "rev-vdW-DF2": -2.51, "RPBE-D3": -2.32, "HSE06-D3": -3.08, "ωB97M-V": -3.0}, "agreement": "All the methods agree on the sign.", "parts_of_RPA+rSE_eV": {"without_correlation": -1.79, "RPA_correlation": -0.89, "single_excitations": -0.15}, "structure": {"about": "In Å, from the slab's nearest atom, with z along the outward normal.", "cell_ang": [[11.87, 0.0, 0.0], [-4.945, 11.033, 0.0], [0.0, 0.0, 30.0]], "adsorbate": ["Al 0.05 0.72 1.60", "C 0.96 -0.26 3.01", "H 1.01 0.30 3.95", "H 1.98 -0.50 2.72", "H 0.45 -1.21 3.23", "C -1.88 1.22 1.87", "H -2.00 0.75 2.86", "H -2.74 0.81 1.33", "H -2.09 2.28 2.01", "Cl 1.26 2.66 1.31"], "nearest_atoms_of_the_slab": ["O 0.00 0.00 0.00", "Hf -1.73 0.85 -0.90", "O -2.82 2.74 -0.50", "O -2.85 -1.07 -0.54", "Hf 1.54 3.01 -1.34", "O 3.54 2.59 -0.68", "O -0.46 2.44 -1.19", "O 2.81 -0.98 -0.47", "O 0.40 4.80 -1.13", "O -3.48 0.90 -2.16", "Hf 1.01 -0.92 -1.54", "O 1.95 1.03 -1.94", "Hf -4.72 -0.66 -1.45", "Hf -1.61 4.25 -1.21"]}, "run_times": ["the RPA on PBEsol's orbitals, in the DFT code (118 atoms): 83 s on one H200.", "the RPA on PBEsol's orbitals, in the DFT code (108 atoms): 78 s on one H100.", "the RPA on PBEsol's orbitals, for the free adsorbate, in the DFT code (10 atoms): 28 s on one H100."]}